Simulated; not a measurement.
{"series": "A free film of antipolar orthorhombic (Pbca) HfO2 with (100) faces, 6 layers of cations thick, at its crystal's own lattice, with n × (NH3 taken up) on each face of the cell", "what_changes": "the number n", "about": "These values are gathered from the members' own records, and the series may have further members that aren't given here. A pair of members is compared in the methods that have both. The methods disagree on it if two put it in opposite orders, each by more than any stated margin, and it's otherwise too close to tell if one is within that margin. Signs are counted likewise. A percentage is null where the mean size is within the margin. Agreement between methods doesn't show that they're right.", "quantities": [{"quantity": "the mean surface energy of its two faces, against free NH3 at 0 K, in J/m²", "methods_and_checks": ["Single points, in VASP unless another code is named, on r²SCAN+rVV10 structures that the learned potential PET-MAD searched, at 0 K with static nuclei. One-shot HSE06 is HSE06's energy and levels on r²SCAN+rVV10's orbitals, without self-consistency. r²SCAN+rVV10's adsorption energies of water, with no vibrations, against 10 heats measured on oxides' powders: 39% off on average (our mark is 25%), and 10 are too large in size; the changes between them are 59% off (mark 50%), and 26 of 33 go the right way. This missed our marks. r²SCAN+rVV10's adsorption energies of water and ammonia, with no vibrations, against 6 from thermal desorption off single faces of TiO2 and MgO: 24% off on average (our mark is 25%), and 5 are too large in size; the changes between them are 40% off (mark 50%), and 6 of 6 go the right way. This met our marks. r²SCAN+rVV10's surface energies with water, against 7 measured on powders: 62% off on average (our mark is 25%), and 0 are too large in size; the changes between them are 92% off (mark 50%), and 13 of 17 go the right way. This missed our marks. A search with twice the effort, from another seed, found a lower form, by over 0.02 J/m², in 3 of 34 films with an ending or moved ions that keep their phase. The largest gain was 0.09 J/m², or 8% of their mean surface energy. The records give the forms so found, but a film with no such start may have missed as much."], "members": [{"member": "n = 1", "note": "The bare film that its change counts from is only metastable, 0.37 J/m² over one that has left the phase, in r²SCAN+rVV10.", "r²SCAN+rVV10": 1.293, "r²SCAN": 1.142, "PBEsol": 0.98, "LDA": 0.971, "one-shot HSE06": 1.085, "HSE06": 1.076}, {"member": "n = 2", "note": "The first empty level of the film lies so near the vacuum's that it may be a state of the vacuum. The bare film that its change counts from is only metastable, 0.37 J/m² over one that has left the phase, in r²SCAN+rVV10.", "r²SCAN+rVV10": 0.558, "r²SCAN": 0.546, "PBEsol": 0.373, "LDA": 0.067, "one-shot HSE06": 0.648, "HSE06": 0.639}], "agreement": {"margin": 0.02, "all methods": {"on_each_member's_sign": {"agree": 2, "disagree": 0}, "on_each_pair's_order": {"agree": 1, "disagree": 0}}, "r²SCAN against r²SCAN+rVV10": {"on_each_member's_sign": {"agree": 2, "disagree": 0}, "on_each_pair's_order": {"agree": 1, "disagree": 0}, "mean_difference": -0.0815, "mean_absolute_difference_as_percent_of_the_mean_size": 8.8, "mean_absolute_difference_in_changes_between_members_as_percent_of_their_mean_size": 18.9}, "PBEsol against r²SCAN+rVV10": {"on_each_member's_sign": {"agree": 2, "disagree": 0}, "on_each_pair's_order": {"agree": 1, "disagree": 0}, "mean_difference": -0.249, "mean_absolute_difference_as_percent_of_the_mean_size": 26.9, "mean_absolute_difference_in_changes_between_members_as_percent_of_their_mean_size": 17.4}, "LDA against r²SCAN+rVV10": {"on_each_member's_sign": {"agree": 2, "disagree": 0}, "on_each_pair's_order": {"agree": 1, "disagree": 0}, "mean_difference": -0.406, "mean_absolute_difference_as_percent_of_the_mean_size": 43.9, "mean_absolute_difference_in_changes_between_members_as_percent_of_their_mean_size": 23.0}, "one-shot HSE06 against r²SCAN+rVV10": {"on_each_member's_sign": {"agree": 2, "disagree": 0}, "on_each_pair's_order": {"agree": 1, "disagree": 0}, "mean_difference": -0.059, "mean_absolute_difference_as_percent_of_the_mean_size": 16.1, "mean_absolute_difference_in_changes_between_members_as_percent_of_their_mean_size": 40.5}, "HSE06 against r²SCAN+rVV10": {"on_each_member's_sign": {"agree": 2, "disagree": 0}, "on_each_pair's_order": {"agree": 1, "disagree": 0}, "mean_difference": -0.068, "mean_absolute_difference_as_percent_of_the_mean_size": 16.1, "mean_absolute_difference_in_changes_between_members_as_percent_of_their_mean_size": 40.5}}}, {"quantity": "the film's energy over the compound's usual crystal, against free NH3 at 0 K, in meV per cation", "methods_and_checks": ["Single points, in VASP unless another code is named, on r²SCAN+rVV10 structures that the learned potential PET-MAD searched, at 0 K with static nuclei. One-shot HSE06 is HSE06's energy and levels on r²SCAN+rVV10's orbitals, without self-consistency. r²SCAN+rVV10's adsorption energies of water, with no vibrations, against 10 heats measured on oxides' powders: 39% off on average (our mark is 25%), and 10 are too large in size; the changes between them are 59% off (mark 50%), and 26 of 33 go the right way. This missed our marks. r²SCAN+rVV10's adsorption energies of water and ammonia, with no vibrations, against 6 from thermal desorption off single faces of TiO2 and MgO: 24% off on average (our mark is 25%), and 5 are too large in size; the changes between them are 40% off (mark 50%), and 6 of 6 go the right way. This met our marks. r²SCAN+rVV10's surface energies with water, against 7 measured on powders: 62% off on average (our mark is 25%), and 0 are too large in size; the changes between them are 92% off (mark 50%), and 13 of 17 go the right way. This missed our marks. A search with twice the effort, from another seed, found a lower form, by over 0.02 J/m², in 3 of 34 films with an ending or moved ions that keep their phase. The largest gain was 0.09 J/m², or 8% of their mean surface energy. The records give the forms so found, but a film with no such start may have missed as much."], "members": [{"member": "n = 1", "note": "The bare film that its change counts from is only metastable, 0.37 J/m² over one that has left the phase, in r²SCAN+rVV10.", "r²SCAN+rVV10": 377.6, "r²SCAN": 356.5, "PBEsol": 310.3, "LDA": 294.5, "one-shot HSE06": 353.7, "HSE06": 352.2}, {"member": "n = 2", "note": "The first empty level of the film lies so near the vacuum's that it may be a state of the vacuum. The bare film that its change counts from is only metastable, 0.37 J/m² over one that has left the phase, in r²SCAN+rVV10.", "r²SCAN+rVV10": 176.5, "r²SCAN": 193.4, "PBEsol": 144.4, "LDA": 47.3, "one-shot HSE06": 234.1, "HSE06": 232.5}], "agreement": {"margin": 3.0, "all methods": {"on_each_member's_sign": {"agree": 2, "disagree": 0}, "on_each_pair's_order": {"agree": 1, "disagree": 0}}, "r²SCAN against r²SCAN+rVV10": {"on_each_member's_sign": {"agree": 2, "disagree": 0}, "on_each_pair's_order": {"agree": 1, "disagree": 0}, "mean_difference": -2.1, "mean_absolute_difference_as_percent_of_the_mean_size": 6.9, "mean_absolute_difference_in_changes_between_members_as_percent_of_their_mean_size": 18.9}, "PBEsol against r²SCAN+rVV10": {"on_each_member's_sign": {"agree": 2, "disagree": 0}, "on_each_pair's_order": {"agree": 1, "disagree": 0}, "mean_difference": -49.7, "mean_absolute_difference_as_percent_of_the_mean_size": 17.9, "mean_absolute_difference_in_changes_between_members_as_percent_of_their_mean_size": 17.5}, "LDA against r²SCAN+rVV10": {"on_each_member's_sign": {"agree": 2, "disagree": 0}, "on_each_pair's_order": {"agree": 1, "disagree": 0}, "mean_difference": -106.0, "mean_absolute_difference_as_percent_of_the_mean_size": 38.3, "mean_absolute_difference_in_changes_between_members_as_percent_of_their_mean_size": 22.9}, "one-shot HSE06 against r²SCAN+rVV10": {"on_each_member's_sign": {"agree": 2, "disagree": 0}, "on_each_pair's_order": {"agree": 1, "disagree": 0}, "mean_difference": 16.8, "mean_absolute_difference_as_percent_of_the_mean_size": 14.7, "mean_absolute_difference_in_changes_between_members_as_percent_of_their_mean_size": 40.5}, "HSE06 against r²SCAN+rVV10": {"on_each_member's_sign": {"agree": 2, "disagree": 0}, "on_each_pair's_order": {"agree": 1, "disagree": 0}, "mean_difference": 15.3, "mean_absolute_difference_as_percent_of_the_mean_size": 14.7, "mean_absolute_difference_in_changes_between_members_as_percent_of_their_mean_size": 40.5}}}, {"quantity": "the film's gap, in eV", "methods_and_checks": ["Single points, in VASP unless another code is named, on r²SCAN+rVV10 structures that the learned potential PET-MAD searched, at 0 K with static nuclei. One-shot HSE06 is HSE06's energy and levels on r²SCAN+rVV10's orbitals, without self-consistency. The crystals' ionisation energies in HSE06, one-shot or self-consistent, against 9 from photoemission on oxides and GaN: 7% off on average (our mark is 10%), and 3 are too large in size; the changes between them are 71% off (mark 50%), and 24 of 27 go the right way. This missed our marks. A search with twice the effort, from another seed, found a lower form, by over 0.02 J/m², in 3 of 34 films with an ending or moved ions that keep their phase. The largest gain was 0.09 J/m², or 8% of their mean surface energy. The records give the forms so found, but a film with no such start may have missed as much. With hydrogen on the faces, the levels depend on which of several nearly tied arrangements is lowest. In 33 of our first 94 watered films with several forms, those within 0.1 eV of each other differed by over 0.5 eV in the vacuum's step, and by up to 1.9 eV, or 30% of an ionisation energy. One-shot gaps are wider than self-consistent ones by 10% in TiO2, 32% in CeO2, and within 5% of them in our other compounds that had both."], "members": [{"member": "n = 1", "note": "The bare film that its change counts from is only metastable, 0.37 J/m² over one that has left the phase, in r²SCAN+rVV10.", "r²SCAN+rVV10": 4.5, "one-shot HSE06": 5.5, "HSE06": 5.33}, {"member": "n = 2", "note": "The first empty level of the film lies so near the vacuum's that it may be a state of the vacuum. The bare film that its change counts from is only metastable, 0.37 J/m² over one that has left the phase, in r²SCAN+rVV10.", "r²SCAN+rVV10": 4.15, "one-shot HSE06": 4.77, "HSE06": 4.67}], "agreement": {"margin": 0.05, "all methods": {"on_each_member's_sign": {"agree": 2, "disagree": 0}, "on_each_pair's_order": {"agree": 1, "disagree": 0}}, "one-shot HSE06 against r²SCAN+rVV10": {"on_each_member's_sign": {"agree": 2, "disagree": 0}, "on_each_pair's_order": {"agree": 1, "disagree": 0}, "mean_difference": 0.81, "mean_absolute_difference_as_percent_of_the_mean_size": 18.7, "mean_absolute_difference_in_changes_between_members_as_percent_of_their_mean_size": 108.6}, "HSE06 against r²SCAN+rVV10": {"on_each_member's_sign": {"agree": 2, "disagree": 0}, "on_each_pair's_order": {"agree": 1, "disagree": 0}, "mean_difference": 0.675, "mean_absolute_difference_as_percent_of_the_mean_size": 15.6, "mean_absolute_difference_in_changes_between_members_as_percent_of_their_mean_size": 88.6}}}, {"quantity": "the crystal's ionisation energy through the film's faces, as their mean, in eV", "methods_and_checks": ["Single points, in VASP unless another code is named, on r²SCAN+rVV10 structures that the learned potential PET-MAD searched, at 0 K with static nuclei. One-shot HSE06 is HSE06's energy and levels on r²SCAN+rVV10's orbitals, without self-consistency. The crystals' ionisation energies in HSE06, one-shot or self-consistent, against 9 from photoemission on oxides and GaN: 7% off on average (our mark is 10%), and 3 are too large in size; the changes between them are 71% off (mark 50%), and 24 of 27 go the right way. This missed our marks. A search with twice the effort, from another seed, found a lower form, by over 0.02 J/m², in 3 of 34 films with an ending or moved ions that keep their phase. The largest gain was 0.09 J/m², or 8% of their mean surface energy. The records give the forms so found, but a film with no such start may have missed as much. With hydrogen on the faces, the levels depend on which of several nearly tied arrangements is lowest. In 33 of our first 94 watered films with several forms, those within 0.1 eV of each other differed by over 0.5 eV in the vacuum's step, and by up to 1.9 eV, or 30% of an ionisation energy. One-shot gaps are wider than self-consistent ones by 10% in TiO2, 32% in CeO2, and within 5% of them in our other compounds that had both."], "members": [{"member": "n = 1", "note": "The bare film that its change counts from is only metastable, 0.37 J/m² over one that has left the phase, in r²SCAN+rVV10.", "r²SCAN+rVV10": 5.83, "one-shot HSE06": 6.59, "HSE06": 6.55}, {"member": "n = 2", "note": "The first empty level of the film lies so near the vacuum's that it may be a state of the vacuum. The bare film that its change counts from is only metastable, 0.37 J/m² over one that has left the phase, in r²SCAN+rVV10.", "r²SCAN+rVV10": 4.63, "one-shot HSE06": 5.39, "HSE06": 5.3}], "agreement": {"margin": 0.05, "all methods": {"on_each_member's_sign": {"agree": 2, "disagree": 0}, "on_each_pair's_order": {"agree": 1, "disagree": 0}}, "one-shot HSE06 against r²SCAN+rVV10": {"on_each_member's_sign": {"agree": 2, "disagree": 0}, "on_each_pair's_order": {"agree": 1, "disagree": 0}, "mean_difference": 0.76, "mean_absolute_difference_as_percent_of_the_mean_size": 14.5, "mean_absolute_difference_in_changes_between_members_as_percent_of_their_mean_size": 0.0}, "HSE06 against r²SCAN+rVV10": {"on_each_member's_sign": {"agree": 2, "disagree": 0}, "on_each_pair's_order": {"agree": 1, "disagree": 0}, "mean_difference": 0.695, "mean_absolute_difference_as_percent_of_the_mean_size": 13.3, "mean_absolute_difference_in_changes_between_members_as_percent_of_their_mean_size": 4.2}}}, {"quantity": "the energy of the change from the bare film, against free NH3 at 0 K, in eV for each (NH3 taken up)", "methods_and_checks": ["Single points, in VASP unless another code is named, on r²SCAN+rVV10 structures that the learned potential PET-MAD searched, at 0 K with static nuclei. One-shot HSE06 is HSE06's energy and levels on r²SCAN+rVV10's orbitals, without self-consistency. r²SCAN+rVV10's adsorption energies of water, with no vibrations, against 10 heats measured on oxides' powders: 39% off on average (our mark is 25%), and 10 are too large in size; the changes between them are 59% off (mark 50%), and 26 of 33 go the right way. This missed our marks. r²SCAN+rVV10's adsorption energies of water and ammonia, with no vibrations, against 6 from thermal desorption off single faces of TiO2 and MgO: 24% off on average (our mark is 25%), and 5 are too large in size; the changes between them are 40% off (mark 50%), and 6 of 6 go the right way. This met our marks. r²SCAN+rVV10's surface energies with water, against 7 measured on powders: 62% off on average (our mark is 25%), and 0 are too large in size; the changes between them are 92% off (mark 50%), and 13 of 17 go the right way. This missed our marks. A search with twice the effort, from another seed, found a lower form, by over 0.02 J/m², in 3 of 34 films with an ending or moved ions that keep their phase. The largest gain was 0.09 J/m², or 8% of their mean surface energy. The records give the forms so found, but a film with no such start may have missed as much."], "members": [{"member": "n = 1", "note": "The bare film that its change counts from is only metastable, 0.37 J/m² over one that has left the phase, in r²SCAN+rVV10.", "r²SCAN+rVV10": -1.769, "r²SCAN": -1.592, "PBEsol": -1.59, "LDA": -1.965, "one-shot HSE06": -1.432, "HSE06": -1.436}, {"member": "n = 2", "note": "The first empty level of the film lies so near the vacuum's that it may be a state of the vacuum. The bare film that its change counts from is only metastable, 0.37 J/m² over one that has left the phase, in r²SCAN+rVV10.", "r²SCAN+rVV10": -1.488, "r²SCAN": -1.285, "PBEsol": -1.292, "LDA": -1.724, "one-shot HSE06": -1.075, "HSE06": -1.077}], "agreement": {"margin": 0.03, "all methods": {"on_each_member's_sign": {"agree": 2, "disagree": 0}, "on_each_pair's_order": {"agree": 1, "disagree": 0}}, "r²SCAN against r²SCAN+rVV10": {"on_each_member's_sign": {"agree": 2, "disagree": 0}, "on_each_pair's_order": {"agree": 1, "disagree": 0}, "mean_difference": 0.19, "mean_absolute_difference_as_percent_of_the_mean_size": 11.7, "mean_absolute_difference_in_changes_between_members_as_percent_of_their_mean_size": 9.3}, "PBEsol against r²SCAN+rVV10": {"on_each_member's_sign": {"agree": 2, "disagree": 0}, "on_each_pair's_order": {"agree": 1, "disagree": 0}, "mean_difference": 0.187, "mean_absolute_difference_as_percent_of_the_mean_size": 11.5, "mean_absolute_difference_in_changes_between_members_as_percent_of_their_mean_size": 6.0}, "LDA against r²SCAN+rVV10": {"on_each_member's_sign": {"agree": 2, "disagree": 0}, "on_each_pair's_order": {"agree": 1, "disagree": 0}, "mean_difference": -0.216, "mean_absolute_difference_as_percent_of_the_mean_size": 13.3, "mean_absolute_difference_in_changes_between_members_as_percent_of_their_mean_size": 14.2}, "one-shot HSE06 against r²SCAN+rVV10": {"on_each_member's_sign": {"agree": 2, "disagree": 0}, "on_each_pair's_order": {"agree": 1, "disagree": 0}, "mean_difference": 0.375, "mean_absolute_difference_as_percent_of_the_mean_size": 23.0, "mean_absolute_difference_in_changes_between_members_as_percent_of_their_mean_size": 27.0}, "HSE06 against r²SCAN+rVV10": {"on_each_member's_sign": {"agree": 2, "disagree": 0}, "on_each_pair's_order": {"agree": 1, "disagree": 0}, "mean_difference": 0.372, "mean_absolute_difference_as_percent_of_the_mean_size": 22.8, "mean_absolute_difference_in_changes_between_members_as_percent_of_their_mean_size": 27.8}}}, {"quantity": "the mean surface stress, in N/m", "methods_and_checks": ["Single points, in VASP unless another code is named, on r²SCAN+rVV10 structures that the learned potential PET-MAD searched, at 0 K with static nuclei. One-shot HSE06 is HSE06's energy and levels on r²SCAN+rVV10's orbitals, without self-consistency. It hasn't been checked against measurements. A search with twice the effort, from another seed, found a lower form, by over 0.02 J/m², in 3 of 34 films with an ending or moved ions that keep their phase. The largest gain was 0.09 J/m², or 8% of their mean surface energy. The records give the forms so found, but a film with no such start may have missed as much."], "members": [{"member": "n = 1", "note": "The bare film that its change counts from is only metastable, 0.37 J/m² over one that has left the phase, in r²SCAN+rVV10.", "r²SCAN+rVV10": -1.0}, {"member": "n = 2", "note": "The first empty level of the film lies so near the vacuum's that it may be a state of the vacuum. The bare film that its change counts from is only metastable, 0.37 J/m² over one that has left the phase, in r²SCAN+rVV10.", "r²SCAN+rVV10": -1.34}]}]}